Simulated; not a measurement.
{"formula": "C16H10ClN3O2Zn", "space_group": "P2_1/m", "property": "electric field gradients and quadrupole couplings", "method": {"name": "r²SCAN+rVV10", "program": "dft", "known_error": "In our tests on 74 crystals, 83 quadrupole couplings of various elements lay typically 10% from the measured ones, and within 25% four times in five, though small ones can be far off."}, "notes": ["The gradients are for atoms at rest. Vzz is the tensor's principal value of largest size. A coupling is the size of eQVzz/h, for the isotope's tabulated quadrupole moment Q (Stone, IAEA, INDC(NDS)-0833, 2021). A site's number counts its element's sites in the structure's order.", "Our tests had no ²H, and no ¹⁴N in a molecule. Where water or a CH₃, NH₃ or NH₄ group turns, a measured coupling is an average, and can be far smaller.", "The remaining notes are on the crystal's structure and ground state.", "The gap in r²SCAN+rVV10 is typically 20 to 30% too narrow, by our tests."], "caution": "Some of these results are doubtful; see the notes after them.", "values": {"sites": {"Zn": {"Vzz_1e21_V_per_m2": -3.1, "asymmetry": 0.82, "isotope": "67Zn", "quadrupole_coupling_size_MHz": 9.15, "highest_NQR_line_MHz": 2.49}, "C1": {"Vzz_1e21_V_per_m2": 3.65, "asymmetry": 0.24}, "C2": {"Vzz_1e21_V_per_m2": 3.06, "asymmetry": 0.39}, "C3": {"Vzz_1e21_V_per_m2": 2.71, "asymmetry": 0.34}, "C4": {"Vzz_1e21_V_per_m2": 3.14, "asymmetry": 0.96}, "C5": {"Vzz_1e21_V_per_m2": 2.56, "asymmetry": 0.48}, "C6": {"Vzz_1e21_V_per_m2": 3.15, "asymmetry": 0.86}, "C7": {"Vzz_1e21_V_per_m2": 4.34, "asymmetry": 0.16}, "C8": {"Vzz_1e21_V_per_m2": 3.04, "asymmetry": 0.11}, "C9": {"Vzz_1e21_V_per_m2": 3.07, "asymmetry": 0.02}, "O": {"Vzz_1e21_V_per_m2": -10.5, "asymmetry": 0.72, "isotope": "17O", "quadrupole_coupling_size_MHz": 6.48, "highest_NQR_line_MHz": 1.8}, "N1": {"Vzz_1e21_V_per_m2": -10.0, "asymmetry": 0.24, "isotope": "14N", "quadrupole_coupling_size_MHz": 4.95, "highest_NQR_line_MHz": 4.01}, "N2": {"Vzz_1e21_V_per_m2": -5.84, "asymmetry": 0.12, "isotope": "14N", "quadrupole_coupling_size_MHz": 2.88, "highest_NQR_line_MHz": 2.25}, "H1": {"Vzz_1e21_V_per_m2": 2.86, "asymmetry": 0.07, "isotope": "2H", "quadrupole_coupling_size_MHz": 0.198, "highest_NQR_line_MHz": 0.152}, "H2": {"Vzz_1e21_V_per_m2": 2.76, "asymmetry": 0.01, "isotope": "2H", "quadrupole_coupling_size_MHz": 0.191, "highest_NQR_line_MHz": 0.144}, "H3": {"Vzz_1e21_V_per_m2": 2.77, "asymmetry": 0.08, "isotope": "2H", "quadrupole_coupling_size_MHz": 0.191, "highest_NQR_line_MHz": 0.147}, "H4": {"Vzz_1e21_V_per_m2": 2.86, "asymmetry": 0.05, "isotope": "2H", "quadrupole_coupling_size_MHz": 0.197, "highest_NQR_line_MHz": 0.15}, "H5": {"Vzz_1e21_V_per_m2": 2.9, "asymmetry": 0.04, "isotope": "2H", "quadrupole_coupling_size_MHz": 0.2, "highest_NQR_line_MHz": 0.152}, "Cl": {"Vzz_1e21_V_per_m2": 9.78, "asymmetry": 0.05, "Vzz_axis": "towards a neighbouring Zn", "isotope": "35Cl", "quadrupole_coupling_size_MHz": 19.3, "highest_NQR_line_MHz": 9.67}}}, "structure": {"cell": {"a": 6.27, "b": 13.008, "c": 8.235, "beta": 102.86}, "sites": [["Zn", "2e", 0.2099, 0.25, 0.2537], ["C", "2e", 0.4534, 0.25, 0.0459], ["C", "2e", 0.6283, 0.25, 0.9487], ["C", "4f", 0.0173, 0.567, 0.2294], ["C", "4f", 0.1099, 0.029, 0.2172], ["C", "4f", 0.1167, 0.6612, 0.1786], ["C", "4f", 0.1491, 0.6106, 0.6701], ["C", "4f", 0.1708, 0.0717, 0.7062], ["C", "4f", 0.2535, 0.5183, 0.6557], ["C", "4f", 0.2865, 0.6579, 0.0939], ["O", "4f", 0.384, 0.1657, 0.0888], ["N", "2e", 0.9656, 0.25, 0.7812], ["N", "4f", 0.029, 0.1167, 0.2655], ["H", "4f", 0.2118, 0.6806, 0.6279], ["H", "4f", 0.2469, 0.1451, 0.6937], ["H", "4f", 0.2543, 0.0383, 0.1678], ["H", "4f", 0.3513, 0.5865, 0.0576], ["H", "4f", 0.398, 0.5186, 0.6041], ["Cl", "2e", 0.4614, 0.25, 0.4959]], "relaxed_in": "r²SCAN+rVV10", "starting_structure": "a measured one from the Crystallography Open Database"}, "ground_state": {"method": "r²SCAN+rVV10", "program": "dft", "energy_above_hull_meV_per_atom": 216, "magnetic_order": "none"}, "notes_on_the_results": {"notes": ["By Löwdin's projections, Cl's p orbital along the axis of Vzz holds 1.83 electrons, and the two across it 1.95 each on average. These counts move charge from anions to cations, so they compare only between sites with like neighbours, and to about 0.03 electron. In our tests an imbalance of under 0.2 electron followed the gradient poorly.", "Where the asymmetry is near 1, Vzz's sign and axis say little.", "The remaining notes are on the crystal's structure and ground state.", "Its volume ends 5% smaller than in the measured structure from which it began. The calculation leaves out thermal and zero-point expansion."]}, "run_times": {"this_property": ["r²SCAN+rVV10 single point with electric field gradients (66 atoms, 60 k-points): 26 s on 16 vCPUs (AMD EPYC).", "r²SCAN+rVV10 single point (66 atoms, 60 k-points): 55 s on 16 vCPUs (AMD EPYC).", "Together these used 22 vCPU-minutes."]}}